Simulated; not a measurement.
{"formula": "Mg2Au6Zn", "space_group": "P4_2/mnm", "property": "Mössbauer parameters", "of": {"nucleus": "197Au"}, "method": {"name": "r²SCAN", "program": "dft", "known_error": "Those of linear gold(I) were 11 to 38% too small, and those of square-planar gold(III) up to 1.9 mm/s off, most of all where the measured one is near zero."}, "notes": ["Spin–orbit coupling is left out, which can move the gradients at and beside Au. In our tests it moved some heavy elements' by next to nothing, and Bi's in Bi₂Se₃ by over half."], "caution": "Some of these results are doubtful; see the notes after them.", "values": {"sites": {"Au1": {"isomer_shift_mm_per_s": null, "quadrupole_splitting_mm_per_s": 0.14, "Vzz_1e21_V_per_m2": 1.3, "asymmetry": 0.49, "Vzz_axis": "at right angles to c"}, "Au2": {"isomer_shift_mm_per_s": null, "quadrupole_splitting_mm_per_s": 0.7, "Vzz_1e21_V_per_m2": 6.41, "asymmetry": 0.41, "Vzz_axis": "at right angles to c"}}}, "structure": {"cell": {"a": 8.486, "c": 4.225}, "sites": [["Mg", "4f", 0.3076, 0.3076, 0], ["Au", "4g", 0.3647, 0.6353, 0], ["Au", "8i", 0.0189, 0.674, 0], ["Zn", "2a", 0, 0, 0]], "relaxed_in": "r²SCAN", "starting_structure": "a calculated one from the Alexandria database"}, "ground_state": {"method": "r²SCAN", "program": "dft", "energy_above_hull_meV_per_atom": 5, "magnetic_order": "none"}, "notes_on_the_results": {"notes": ["The parameters are for atoms at rest. Velocities are for the γ ray of 77.3 keV. The splitting has the sign of eQVzz, for the ground level's tabulated quadrupole moment Q of +547 mb (Stone, IAEA, INDC(NDS)-0833, 2021). A site's number counts its element's sites in the structure's order.", "At Au1 the isomer shift comes out as +1.75 mm/s.", "At Au1, a coarser mesh of k-points changes the quadrupole splitting by 0.03 mm/s.", "At Au2 the isomer shift comes out as +1.69 mm/s.", "By Löwdin's projections in the DFT code, Au1's d orbitals hold 9.79 electrons, and dxy + dx²−y² − (dxz + dyz)/2 − dz² is 0.00, with z along the axis of Vzz; Au2's d orbitals hold 9.81 electrons, and dxy + dx²−y² − (dxz + dyz)/2 − dz² is −0.01, with z along the axis of Vzz. These counts move charge from anions to cations, so they compare only between sites with like neighbours, and to about 0.03 electron. A positive imbalance makes Vzz more positive, but uneven p orbitals, which aren't counted, often outweigh it.", "The isomer shift is against a source in Pt, from the density at the nucleus by a straight line that is fitted to the measured shifts of 12 sites. It misses those by nearly a fifth of their range, so the shift isn't given as a value."]}, "run_times": {"this_property": ["r²SCAN single point with electric field gradients (18 atoms, 648 k-points): 96 s on 4 vCPUs (Intel Xeon).", "r²SCAN single point with electric field gradients on a coarser k-mesh as a check (18 atoms, 300 k-points): 40 s on 4 vCPUs (Intel Xeon).", "r²SCAN single point (18 atoms, 300 k-points): 1.8 min on 4 vCPUs (Intel Xeon).", "Together these used 16 vCPU-minutes."]}}